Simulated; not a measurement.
{"formula": "Na3Y(BO3)2", "space_group": "P2_1/c", "property": "Bader charges", "method": {"name": "r²SCAN, with Bader's analysis of the density", "program": "our DFT code", "known_error": "In our tests on over 100 crystals, our DFT code's and VASP's mean charges of an element differed by 0.01 e in the median, and by about 0.3 e at most, in perchlorates, where our DFT code's match a calculation with all the electrons."}, "notes": ["A Bader charge is not an oxidation state: in a salt it's usually smaller, and in an alloy it also counts how the atoms share the space.", "Our own script averages the atoms' charges, and gives any maximum of the density on a bond between two like atoms of a non-metal or metalloid to those atoms.", "The remaining notes are on the crystal's structure and ground state.", "The gap in r²SCAN is typically 20 to 30% too narrow, by our tests."], "structure": {"cell": {"a": 6.47, "b": 8.485, "c": 11.991, "beta": 118.19}, "sites": [["Na", "4e", 0.0595, 0.203, 0.0699], ["Na", "4e", 0.3297, 0.5559, 0.1134], ["Na", "4e", 0.3987, 0.7001, 0.383], ["Y", "4e", 0.0958, 0.1274, 0.8279], ["B", "4e", 0.1703, 0.0574, 0.3797], ["B", "4e", 0.3626, 0.5882, 0.6241], ["O", "4e", 0.0789, 0.1159, 0.2561], ["O", "4e", 0.1426, 0.5999, 0.8936], ["O", "4e", 0.2358, 0.6914, 0.6577], ["O", "4e", 0.2529, 0.5082, 0.5102], ["O", "4e", 0.2697, 0.1637, 0.4768], ["O", "4e", 0.401, 0.064, 0.7972]], "relaxed_in": "r²SCAN", "starting_structure": "a measured one from the Crystallography Open Database"}, "values": {"mean_charges_e": {"Na": 0.88, "Y": 2.26, "B": 2.39, "O": -1.62}, "mean_basin_volumes_Å3": {"Na": 8.7, "Y": 12.0, "B": 1.7, "O": 17.2}}, "ground_state": {"method": "r²SCAN", "program": "our DFT code", "energy_above_hull_meV_per_atom": 0, "magnetic_order": "none"}, "run_times": {"this_property": ["Our DFT code, r²SCAN single point with Bader charges (48 atoms, 72 k-points): 31 s on 16 vCPUs (AMD EPYC)."]}}